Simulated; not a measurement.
{"material": "HfO2 with Gd on 6.25% of the cation sites and compensating vacancies on 1.56% of the O sites, as a (001) film at +2% biaxial strain", "series": ["Fluorite oxides with 2 Gd on cation sites and 1 anion vacancy, in a cell of 32 formula units, as a (001) film at +2% strain: the host changes", "HfO2 with 2 X on cation sites and 1 anion vacancy, in a cell of 32 formula units, as a (001) film at +2% strain: the element X changes", "HfO2 with 2 Gd on cation sites and 1 anion vacancy, in a cell of 32 formula units, as a (001) film: the strain changes", "HfO2 with 2n Gd on cation sites and n anion vacancies, in a cell of 32 formula units, as a (001) film at +2% strain: the number n changes"], "method": "Plane-wave PAW DFT in our DFT code, with static nuclei, in a neutral periodic cell of 32 formula units, Hf30Gd2O63. Structures were searched with the learned potential PET-MAD, which also proposed the steps, and relaxed on r²SCAN+rVV10's forces at the k-point (¼, ¼, ¼). Values in r²SCAN, PBEsol and LDA are each relaxed again in that functional, on its own lattice, and HSE06's are single points on the r²SCAN+rVV10 structures. Energies, gaps and charges are taken on four k-points that include Γ, after a search for lower electronic states, which also tries spin in the main method, and in the others if the gap is narrow. A gap is between the last filled and the first empty level there, a defect's included. The smooth cutoff is centred at 570 eV, or 510 eV in HSE06. The film is a bulk cell with no surfaces, whose plane is held at this strain from the same composition's stress-free polar phase (positive is tensile). It can stretch and shear out of that plane. The polar phase's long axis is a, its polar and spacer layers alternate along b, and its polar axis is c. Space groups are those of the pure oxides. The starting state was tested for a plateau by relaxing its atoms further, towards 0.001 eV/Å, and then its cell if they moved, and any fall of over 0.5 meV per formula unit was kept. The reversed states and any minimum on a route weren't tested so. The cations are in one fixed quasi-random arrangement. The 4f shell of Gd is held in the core. Coordinations are Hoppe's effective ones, with their weighted bond lengths. The dopants' and vacancies' sites aren't searched again in the reversed state, so it can differ in energy. Uniform reversal is a climbing elastic band on which the rows of anions along c are held in step, as is the ions' net shift along a and b. The atoms are otherwise free. A barrier is its top over the starting state. That top wasn't tested for a second unstable direction, so a lower way may lie beside it. The polarisation is half the charge that a reversal moves along c, by Berry phases. Those phases, and the images' and the reversed state's energies, are at (¼, ¼, ¼). The steepest slope is the field along c at which the band's own path would run downhill throughout. Nothing is relaxed in a field, so it only estimates the intrinsic coercive field. Real films switch by nuclei and moving walls, at lower fields. The free path holds no atoms, and its barrier depends on the cell's size. It was searched with PET-MAD, on which its way between the saddles rests. The other methods have only the saddle that is highest in the main one.", "known_errors": ["The checks against measurements give mean differences, for r²SCAN+rVV10 unless another method is named. Our marks were set beforehand. A value's is in brackets, and changes between compositions or stresses have to be within 50% of their size, with 80% going the right way.", "The polarisation by the tetragonal route, against spontaneous ones inferred from Y-doped HfO2 films: 12% off on 3 values (mark 20%). This met our marks.", "That polarisation, against √3 times the remanent one of (111) HfO2 films with Ce, Y or Zr: 2.1 times as large on 5 values (mark 20%); the changes are 46% off; 2 of 2 go the right way. This missed our marks. A remanent value counts only the part of a film that is polar and switches.", "The steepest slope of a uniform reversal's energy against its polarisation, on the route where it's least, against the coercive fields along c of (111) HfO2 films with Ce, Y or Zr: 7.7 times as large on 5 values (mark 50%). This missed our marks. Films switch by nuclei and moving walls.", "Barriers have no measured values. Other dopants weren't checked, nor the effects of vacancies or strain.", "VASP's r²SCAN+rVV10 differs by 4% on 22 barriers (of 74 meV per formula unit on average).", "In undoped crystals, on 24 barriers (of 106 meV per formula unit on average), the differences from the RPA are 5% for r²SCAN+rVV10, 7% for r²SCAN, 5% for PBEsol, 9% for LDA and 12% for HSE06.", "The free path is searched twice, the second time harder, and the lower sound one is kept. ", "Our DFT code warns that the Berry phases' mesh is coarse, but 2×2×4 k-points changed 15 polarisations by 0.3% at most.", "Another quasi-random arrangement of the dopants changed 48 uniform barriers by 11% on average, and 37 meV per formula unit at most."], "doubts": ["Some of these results are doubtful; see the notes after them."], "starting_state": {"r²SCAN+rVV10": {"a_b_c_A": [5.356, 5.137, 5.018], "angles_deg": [89.7, 90.1, 90.0], "volume_per_cation_site_A3": 34.52, "by_element": {"Gd": {"coordination": 6.4, "bond_A": 2.308, "bader_charge_e": 2.2}, "Hf": {"coordination": 6.5, "bond_A": 2.14, "bader_charge_e": 2.73}, "O": {"coordination": 3.3, "bond_A": 2.145, "bader_charge_e": -1.37}}, "mean_anion_shifts_from_fluorite_A": {"tetragonal_along_a": 0.368, "polar_along_c": 0.253, "antipolar_along_c": 0.263}, "mean_stress_in_the_plane_GPa": 8.2}, "gap_eV": {"r²SCAN+rVV10": 3.81, "HSE06": 4.92}}, "uniform_reversal": {"by the tetragonal structure": {"motion": "The threefold oxygens go back through their fluorite sites, and the same layers end polar.", "barrier_meV_per_formula_unit": {"r²SCAN+rVV10": 57.1, "PBEsol": 49.6, "LDA": 60.1, "HSE06": 48.6}, "polarisation_uC_per_cm2": {"r²SCAN+rVV10": 42.2, "r²SCAN": 39.2, "PBEsol": 42.6, "LDA": 46.1}, "reversed_state's_energy_meV_per_formula_unit": {"r²SCAN+rVV10": 21.2, "r²SCAN": 20.8, "PBEsol": 18.6, "LDA": 19.0}, "no_field": "In r²SCAN+rVV10, r²SCAN, PBEsol and LDA the band takes another way, or is too irregular for one.", "r²SCAN+rVV10": {"tetragonal_minimum": "a distorted one, in which only 15% of the Hf and Zr that could have eight bonds keep them", "note": "A structure on the way lies below both polar states, so they're only metastable against it.", "anions'_mean_travel_against_the_cations_A": 0.497, "effective_charge_of_an_anion_over_that_travel_e": -1.86, "images": {"charge_switched_uC_per_cm2": [0.0, 4.4, 10.5, 16.4, 24.0, 30.4, 35.7, 39.0, 38.8, 39.1, 40.1, 41.4, 42.8, 45.0, 47.9, 49.8, 48.9, 47.8, 51.5, 57.5, 65.6, 73.3, 79.2, 84.4], "energy_meV_per_formula_unit": [0.0, 9.0, 16.0, 14.7, 17.2, 5.8, -15.0, -11.3, 8.3, 28.2, 36.8, 34.5, 32.1, 39.3, 51.2, 56.8, 45.9, 19.4, 10.1, 29.5, 37.3, 35.8, 29.3, 21.2], "largest_force_left_eV_per_A": 0.07}}, "top": {"r²SCAN+rVV10": {"a_b_c_A": [5.356, 5.137, 5.064], "angles_deg": [90.7, 94.2, 90.0], "volume_per_cation_site_A3": 34.73, "by_element": {"Gd": {"coordination": 6.6, "bond_A": 2.305, "bader_charge_e": 2.21}, "Hf": {"coordination": 5.9, "bond_A": 2.111, "bader_charge_e": 2.72}, "O": {"coordination": 3.0, "bond_A": 2.119, "bader_charge_e": -1.37}}, "mean_anion_shifts_from_fluorite_A": {"tetragonal_along_a": 0.346, "polar_along_c": -0.039, "antipolar_along_c": -0.06}, "mean_stress_in_the_plane_GPa": 4.4}, "gap_eV": {"r²SCAN+rVV10": 4.3, "HSE06": 5.4}}}, "with the layers changing roles": {"motion": "The spacer layers turn polar as the polar ones turn into spacers. Halfway is the Pbcn structure, or the tetragonal one where the antipolar shift vanishes.", "barrier_meV_per_formula_unit": {"r²SCAN+rVV10": 20.0, "LDA": 28.6}, "HSE06_along_the_band": {"about": "The r²SCAN+rVV10 top is image 3, where the start is 0. HSE06 was run on each inner image whose r²SCAN+rVV10 energy over the start is positive and exceeds 80% of HSE06's at that top, and its highest counts as its top. Its own path wasn't relaxed.", "energy_by_image_meV_per_formula_unit": {"2": 7.8, "3": 8.9, "4": -0.9, "11": 7.6, "the band's end": 10.7}}, "polarisation_uC_per_cm2": {"r²SCAN+rVV10": 41.4, "LDA": 45.7}, "steepest_slope_as_a_field_there_and_back_MV_per_cm": {"r²SCAN+rVV10": [20.5, 26.9], "LDA": [28.4, 25.4]}, "reversed_state's_energy_meV_per_formula_unit": {"r²SCAN+rVV10": 11.5, "LDA": 13.2}, "antipolar_shift_near_halfway_A": {"r²SCAN+rVV10": 0.28, "LDA": 0.25}, "r²SCAN+rVV10": {"note": "A structure on the way lies below both polar states, so they're only metastable against it.", "anions'_mean_travel_against_the_cations_A": 0.488, "effective_charge_of_an_anion_over_that_travel_e": -1.86, "images": {"charge_switched_uC_per_cm2": [0.0, 4.2, 9.5, 15.5, 23.5, 32.3, 40.0, 43.4, 50.4, 60.0, 70.5, 76.0, 82.9], "energy_meV_per_formula_unit": [0.0, 5.8, 15.0, 20.0, 12.9, -5.0, -31.7, -51.1, -28.5, -2.5, 1.7, 13.1, 11.5], "largest_force_left_eV_per_A": 0.08}}, "top": {"r²SCAN+rVV10": {"a_b_c_A": [5.356, 5.137, 5.071], "angles_deg": [89.9, 93.1, 90.0], "volume_per_cation_site_A3": 34.83, "by_element": {"Gd": {"coordination": 6.5, "bond_A": 2.312, "bader_charge_e": 2.21}, "Hf": {"coordination": 6.2, "bond_A": 2.116, "bader_charge_e": 2.73}, "O": {"coordination": 3.2, "bond_A": 2.125, "bader_charge_e": -1.37}}, "mean_anion_shifts_from_fluorite_A": {"tetragonal_along_a": 0.388, "polar_along_c": 0.163, "antipolar_along_c": 0.248}, "mean_stress_in_the_plane_GPa": 4.2}, "gap_eV": {"r²SCAN+rVV10": 3.83, "HSE06": 4.95}}}, "across the cation planes": {"motion": "The threefold oxygens go on through a plane of cations, by the Pbcm structure. That moves charge the opposite way to the other two routes.", "barrier_meV_per_formula_unit": {"r²SCAN+rVV10": 164.9, "r²SCAN": 182.9, "PBEsol": 165.2, "LDA": 155.0, "HSE06": 198.7}, "polarisation_uC_per_cm2": {"r²SCAN+rVV10": 69.5, "r²SCAN": 72.0, "PBEsol": 69.3, "LDA": 67.6}, "steepest_slope_as_a_field_there_and_back_MV_per_cm": {"r²SCAN+rVV10": [17.3, 16.9], "r²SCAN": [18.4, 18.2], "PBEsol": [17.3, 17.1], "LDA": [17.4, 16.8]}, "reversed_state's_energy_meV_per_formula_unit": {"r²SCAN+rVV10": 4.7, "r²SCAN": 5.0, "PBEsol": 4.3, "LDA": 4.0}, "r²SCAN+rVV10": {"anions'_mean_travel_against_the_cations_A": 0.728, "effective_charge_of_an_anion_over_that_travel_e": -2.09, "images": {"charge_switched_uC_per_cm2": [0.0, 8.0, 18.3, 31.9, 49.4, 69.1, 89.0, 106.6, 120.7, 131.1, 138.9], "energy_meV_per_formula_unit": [0.0, 10.4, 46.0, 93.6, 142.9, 164.8, 144.2, 96.5, 46.6, 14.3, 4.7], "largest_force_left_eV_per_A": 0.07}}, "top": {"r²SCAN+rVV10": {"a_b_c_A": [5.356, 5.137, 4.865], "angles_deg": [90.9, 89.9, 90.0], "volume_per_cation_site_A3": 33.46, "by_element": {"Gd": {"coordination": 6.6, "bond_A": 2.333, "bader_charge_e": 2.2}, "Hf": {"coordination": 6.3, "bond_A": 2.14, "bader_charge_e": 2.72}, "O": {"coordination": 3.2, "bond_A": 2.137, "bader_charge_e": -1.36}}, "mean_anion_shifts_from_fluorite_A": {"tetragonal_along_a": 0.355, "polar_along_c": 0.597, "antipolar_along_c": 0.596}, "mean_stress_in_the_plane_GPa": 9.0}, "gap_eV": {"r²SCAN+rVV10": 3.59, "HSE06": 4.69}}}}, "easiest_uniform_route": {"r²SCAN+rVV10": "with the layers changing roles", "LDA": "with the layers changing roles"}, "lowest_free_path_found": {"search": "PET-MAD relaxed 14 paths, towards 3 reversed states. The one that was kept, by its r²SCAN+rVV10 top, began as the route with the layers changing roles, taken as a moving front. It has 2 high summits in PET-MAD, of which r²SCAN+rVV10 refined 2.", "barrier_meV_per_formula_unit": {"r²SCAN+rVV10": 12.1, "PBEsol": 10.8, "LDA": 15.3}, "note": "Its rows of oxygen are in step at its top, as at a saddle of uniform reversal, though a single atom can lead the motion there. That top is lower than the bands above found.", "PET-MAD": {"deepest_well_on_the_way_under_both_polar_states_meV_per_formula_unit": 78}, "r²SCAN+rVV10": {"barrier_eV_per_cell": 0.39, "rows_of_oxygen_at_the_top": {"under a fifth of the way": 0, "on their way": 0, "over four fifths of the way": 16}}, "top": {"r²SCAN+rVV10": {"a_b_c_A": [5.356, 5.137, 5.034], "angles_deg": [89.8, 91.8, 90.0], "volume_per_cation_site_A3": 34.61, "by_element": {"Gd": {"coordination": 6.3, "bond_A": 2.298, "bader_charge_e": 2.2}, "Hf": {"coordination": 6.4, "bond_A": 2.13, "bader_charge_e": 2.73}, "O": {"coordination": 3.3, "bond_A": 2.137, "bader_charge_e": -1.37}}, "mean_anion_shifts_from_fluorite_A": {"tetragonal_along_a": 0.377, "polar_along_c": -0.215, "antipolar_along_c": 0.27}, "mean_stress_in_the_plane_GPa": 6.2}, "gap_eV": {"r²SCAN+rVV10": 3.96, "HSE06": 5.1}}}, "changes": {"from": "HfO2 with Gd on 6.25% of the cation sites and compensating vacancies on 1.56% of the O sites, as a (001) film at 0% biaxial strain", "the barrier to uniform reversal by the tetragonal structure, in meV per formula unit": {"r²SCAN+rVV10": -16.7, "PBEsol": -18.4, "LDA": -5.2, "HSE06": -20.5, "methods_agree_on_the_sign": "yes among these, but there is no value in r²SCAN"}, "the barrier to uniform reversal with the layers changing roles, in meV per formula unit": {"r²SCAN+rVV10": -34.5, "methods_agree_on_the_sign": "yes among these, but there is no value in r²SCAN and PBEsol"}, "the barrier to uniform reversal across the cation planes, in meV per formula unit": {"r²SCAN+rVV10": 3.0, "r²SCAN": 9.2, "PBEsol": 2.7, "LDA": -5.4, "HSE06": 10.0, "methods_agree_on_the_sign": "no"}, "the barrier on the lowest free path found, in meV per formula unit": {"r²SCAN+rVV10": -22.1, "PBEsol": -20.4, "LDA": -18.5, "methods_agree_on_the_sign": "yes among these, but there is no value in r²SCAN", "note": "The other case's record lists a doubt on this. The two paths lead to different reversed states, by different routes, which the methods can rank differently. The two paths differ in kind, as only one has its rows in step at its top."}, "the polarisation that reverses by the tetragonal structure, in μC/cm²": {"r²SCAN+rVV10": -6.8, "r²SCAN": -8.0, "PBEsol": -6.7, "LDA": -5.4, "methods_agree_on_the_sign": "yes"}, "the polarisation that reverses across the cation planes, in μC/cm²": {"r²SCAN+rVV10": 2.5, "r²SCAN": 3.7, "PBEsol": 2.3, "LDA": 0.8, "methods_agree_on_the_sign": "yes"}}, "r²SCAN+rVV10_structure_at_the_top_with_the_layers_changing_roles": {"cell_A": [[10.712, 0.0, 0.0], [0.0, 10.274, 0.0], [-0.546, 0.027, 10.127]], "fractional_positions": {"Gd": "0.0064 0.0094 0.0068; 0.2394 0.5033 0.2602", "Hf": "0.0232 0.0099 0.5001; 0.9816 0.2519 0.2604; 0.9764 0.2576 0.7647; 0.0092 0.5134 0.0028; 0.0230 0.5099 0.5021; 0.9853 0.7442 0.2541; 0.9798 0.7518 0.7595; 0.2331 0.0014 0.2644; 0.2289 0.9889 0.7602; 0.2550 0.2285 0.9844; 0.2737 0.2370 0.5028; 0.2297 0.4973 0.7627; 0.2600 0.7392 0.0036; 0.2742 0.7403 0.5031; 0.5098 0.0160 0.0047; 0.5279 0.0102 0.5049; 0.5046 0.2443 0.2654; 0.4824 0.2608 0.7660; 0.5094 0.5158 0.0005; 0.5207 0.5169 0.4969; 0.4848 0.7540 0.2569; 0.4798 0.7560 0.7639; 0.7397 0.0030 0.2543; 0.7333 0.9891 0.7677; 0.7588 0.2415 0.0036; 0.7753 0.2360 0.5038; 0.7307 0.5054 0.2562; 0.7287 0.4972 0.7579; 0.7607 0.7358 0.0004; 0.7748 0.7398 0.4980", "O": "0.1570 0.1434 0.1298; 0.1131 0.1415 0.3750; 0.1746 0.1141 0.6157; 0.1130 0.1447 0.8656; 0.0626 0.3991 0.1676; 0.1687 0.3924 0.4341; 0.0643 0.4044 0.6790; 0.1672 0.4005 0.9333; 0.1295 0.6495 0.1186; 0.1145 0.6419 0.3763; 0.1660 0.6226 0.6191; 0.1034 0.6317 0.8685; 0.0696 0.9055 0.1933; 0.1832 0.9039 0.4300; 0.0652 0.8998 0.6710; 0.1614 0.8857 0.9142; 0.3991 0.1538 0.1187; 0.3706 0.1127 0.3723; 0.4283 0.1392 0.6168; 0.3568 0.1066 0.8707; 0.4114 0.3623 0.3950; 0.3145 0.3466 0.6767; 0.4064 0.3566 0.9285; 0.3914 0.6194 0.1230; 0.3732 0.6237 0.3797; 0.4155 0.6269 0.6232; 0.3554 0.6148 0.8737; 0.3176 0.8547 0.1685; 0.4297 0.8564 0.4204; 0.3204 0.8495 0.6711; 0.4128 0.8557 0.9242; 0.6423 0.1387 0.1292; 0.6228 0.1386 0.3806; 0.6760 0.1146 0.6225; 0.6029 0.1395 0.8777; 0.5510 0.4081 0.1706; 0.6672 0.3939 0.4154; 0.5635 0.4022 0.6673; 0.6556 0.3965 0.9191; 0.6387 0.6364 0.1235; 0.6150 0.6427 0.3724; 0.6643 0.6212 0.6152; 0.6072 0.6399 0.8724; 0.5639 0.9126 0.1747; 0.6800 0.8990 0.4173; 0.5681 0.8998 0.6735; 0.6578 0.8987 0.9287; 0.8833 0.1253 0.1347; 0.8656 0.1049 0.3804; 0.9244 0.1335 0.6196; 0.8485 0.1200 0.8707; 0.8079 0.3529 0.1714; 0.9213 0.3513 0.4208; 0.8145 0.3507 0.6706; 0.9101 0.3543 0.9260; 0.8868 0.6143 0.1221; 0.8631 0.6069 0.3717; 0.9136 0.6257 0.6189; 0.8540 0.6068 0.8725; 0.8180 0.8476 0.1701; 0.9314 0.8447 0.4244; 0.8158 0.8476 0.6691; 0.8990 0.8458 0.9123"}}, "notes_on_the_results": {"doubts": ["In r²SCAN the band by the tetragonal structure falls into another phase, and has its top between two forms of that, so its top (46.5 meV per formula unit) isn't counted as this route's barrier.", "In r²SCAN, the reversed state of the route with the layers changing roles relaxed to a structure nearer to the monoclinic phase. It ended 0.10 Å rms from the pure monoclinic phase, with 0 atoms over 0.7 Å from its sites, and 10% of the way to the tetragonal phase.", "In PBEsol, the reversed state of the route with the layers changing roles distorted past our own limits for counting it as that phase, or changed its variant. It ended 0.35 Å rms from the pure polar phase, with 7 atoms over 0.7 Å from its sites, and 44% of the way to the monoclinic phase.", "In r²SCAN+rVV10 the band with the layers changing roles passes through a structure 51 meV per formula unit below both polar states. The barrier that is given counts from the start, and the climb out of that structure is larger.", "On the route with the layers changing roles none of HSE06's inner points lies above the end, so it's given no barrier.", "The free path reaches the same state as the route with the layers changing roles over a lower top whose rows are also in step, so that band's barrier may be only an upper bound. The rest of the free path needn't be uniform, though.", "In r²SCAN no saddle was found near the free path's top, so it has no value there.", "In PET-MAD the free path passes through a structure 78 meV per formula unit below both polar states. The barrier that is given counts from the start, and the climb out of that structure is larger.", "The structure found as the free path's top lies no higher than an end of its path in HSE06 (8.6 meV per formula unit), so it's no top there, and isn't given as a barrier."]}, "run_times": ["tighter r²SCAN+rVV10 relaxations of the phases in our DFT code, 6 runs (95 atoms): 78 to 109 s each on 8 vCPUs (AMD EPYC, AMD EPYC 9755).", "one route's r²SCAN+rVV10 relaxations and elastic bands in our DFT code, with starts and steps from PET-MAD, 4 runs (95 atoms): 1,203 to 3,486 s each on 8 vCPUs (AMD EPYC 9755, Intel Xeon 6975P-C).", "a search for paths with PET-MAD, and its r²SCAN+rVV10 saddles in our DFT code, 2 runs (95 atoms): 1,107 to 1,515 s each on 16 vCPUs (Intel Xeon 6975P-C).", "r²SCAN+rVV10 single points in our DFT code, with a search for lower electronic states and Bader charges (95 atoms): 2,911 s on 8 vCPUs (AMD EPYC 9755).", "the phases, bands and saddle relaxed again in r²SCAN, in our DFT code, with steps from PET-MAD (95 atoms): 2,868 s on 8 vCPUs (AMD EPYC 9755).", "tighter r²SCAN relaxations of the phases in our DFT code (95 atoms): 352 s on 8 vCPUs (AMD EPYC 9755).", "r²SCAN single points in our DFT code, with a search for lower electronic states (95 atoms): 845 s on 8 vCPUs (AMD EPYC 9755).", "the phases, bands and saddle relaxed again in PBEsol, in our DFT code, with steps from PET-MAD (95 atoms): 2,013 s on 8 vCPUs (AMD EPYC 9755).", "tighter PBEsol relaxations of the phases in our DFT code (95 atoms): 271 s on 8 vCPUs (AMD EPYC 9755).", "PBEsol single points in our DFT code, with a search for lower electronic states (95 atoms): 774 s on 8 vCPUs (AMD EPYC 9755).", "the phases, bands and saddle relaxed again in LDA, in our DFT code, with steps from PET-MAD (95 atoms): 2,823 s on 8 vCPUs (AMD EPYC 9755).", "tighter LDA relaxations of the phases in our DFT code (95 atoms): 236 s on 8 vCPUs (AMD EPYC 9755).", "LDA single points in our DFT code, with a search for lower electronic states (95 atoms): 625 s on 8 vCPUs (AMD EPYC 9755).", "HSE06 single points in our DFT code, with a search for lower electronic states, 3 runs (95 atoms): 19 to 90 s each on one H100.", "r²SCAN+rVV10 single points in our DFT code, with a search for lower electronic states and Berry phases (95 atoms): 3,661 s on 8 vCPUs (AMD EPYC 9755).", "r²SCAN single points in our DFT code, with a search for lower electronic states and Berry phases (95 atoms): 2,501 s on 8 vCPUs (AMD EPYC 9755).", "PBEsol single points in our DFT code, with a search for lower electronic states and Berry phases (95 atoms): 1,597 s on 8 vCPUs (AMD EPYC 9755).", "LDA single points in our DFT code, with a search for lower electronic states and Berry phases (95 atoms): 1,978 s on 8 vCPUs (AMD EPYC 9755)."]}